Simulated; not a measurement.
{"formula": "NaGaTa(PO4)3", "space_group": "R3c", "property": "electric field gradients and quadrupole couplings", "method": {"name": "r²SCAN", "program": "dft", "known_error": "In our tests on 74 crystals, 83 quadrupole couplings of various elements lay typically 10% from the measured ones, and within 25% four times in five, though small ones can be far off."}, "notes": ["The gradients are for atoms at rest. Vzz is the tensor's principal value of largest size. A coupling is the size of eQVzz/h, for the isotope's tabulated quadrupole moment Q (Stone, IAEA, INDC(NDS)-0833, 2021). A site's number counts its element's sites in the structure's order.", "Spin–orbit coupling is left out, which can move the gradients at and beside Ta. In our tests it moved some heavy elements' by next to nothing, and Bi's in Bi₂Se₃ by over half.", "The remaining notes are on the crystal's structure and ground state.", "In a wide-gap oxide of Ti, V, Nb, Ta, Mo or W, the gap in r²SCAN is typically 0 to 15% below the measured edge of absorption, by our tests."], "values": {"sites": {"Na": {"Vzz_1e21_V_per_m2": -0.95, "asymmetry": 0.0, "isotope": "23Na", "quadrupole_coupling_size_MHz": 2.38, "highest_NQR_line_MHz": 1.19}, "Ga": {"Vzz_1e21_V_per_m2": 0.2, "asymmetry": 0.0, "Vzz_axis": "along c", "isotope": "69Ga", "quadrupole_coupling_size_MHz": 0.84, "highest_NQR_line_MHz": 0.42}, "Ta": {"Vzz_1e21_V_per_m2": -1.75, "asymmetry": 0.0, "isotope": "181Ta", "quadrupole_coupling_size_MHz": 134, "highest_NQR_line_MHz": 28.8}, "P": {"Vzz_1e21_V_per_m2": -3.53, "asymmetry": 0.53}, "O1": {"Vzz_1e21_V_per_m2": 9.58, "asymmetry": 0.23, "isotope": "17O", "quadrupole_coupling_size_MHz": 5.93, "highest_NQR_line_MHz": 1.76}, "O2": {"Vzz_1e21_V_per_m2": 11.2, "asymmetry": 0.16, "isotope": "17O", "quadrupole_coupling_size_MHz": 6.91, "highest_NQR_line_MHz": 2.06}, "O3": {"Vzz_1e21_V_per_m2": 9.66, "asymmetry": 0.07, "isotope": "17O", "quadrupole_coupling_size_MHz": 5.98, "highest_NQR_line_MHz": 1.79}, "O4": {"Vzz_1e21_V_per_m2": 10.4, "asymmetry": 0.32, "isotope": "17O", "quadrupole_coupling_size_MHz": 6.45, "highest_NQR_line_MHz": 1.9}}}, "structure": {"cell": {"a": 8.571, "c": 21.9}, "sites": [["Na", "6a", 0, 0, 0.0019], ["Ga", "6a", 0, 0, 0.1421], ["Ta", "6a", 0, 0, 0.3536], ["P", "18b", 0.0097, 0.2929, 0.2448], ["O", "18b", 0.0258, 0.1941, 0.909], ["O", "18b", 0.0244, 0.2018, 0.1883], ["O", "18b", 0.1555, 0.4716, 0.9697], ["O", "18b", 0.1709, 0.4789, 0.2509]], "relaxed_in": "r²SCAN", "starting_structure": "a calculated one from the Materials Project"}, "ground_state": {"method": "r²SCAN", "program": "dft", "energy_above_hull_meV_per_atom": 2, "magnetic_order": "none"}, "notes_on_the_results": {"notes": ["By Löwdin's projections, Ga's p orbital along the axis of Vzz holds 0.42 electrons, and the two across it 0.41 each on average. These counts move charge from anions to cations, so they compare only between sites with like neighbours, and to about 0.03 electron. In our tests an imbalance of under 0.2 electron followed the gradient poorly."]}, "run_times": {"this_property": ["r²SCAN single point with electric field gradients (36 atoms, 108 k-points): 21 s on 16 vCPUs (Intel Xeon).", "r²SCAN single point (36 atoms, 108 k-points): 27 s on 16 vCPUs (Intel Xeon).", "Together these used 13 vCPU-minutes."]}}